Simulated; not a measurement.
{"formula": "Sr2Pt4AuSi3", "space_group": "P-4m2", "property": "electric field gradients and quadrupole couplings", "method": {"name": "r²SCAN", "program": "dft", "known_error": "These runs use's own PAW data, which differ from the ground state's."}, "notes": ["The gradients are for atoms at rest. Vzz is the tensor's principal value of largest size. A coupling is the size of eQVzz/h, for the isotope's tabulated quadrupole moment Q (Stone, IAEA, INDC(NDS)-0833, 2021). A site's number counts its element's sites in the structure's order.", "Spin–orbit coupling is left out, which can move the gradients at and beside Pt and Au. In our tests it moved some heavy elements' by next to nothing, and Bi's in Bi₂Se₃ by over half."], "caution": "Some of these results are doubtful; see the notes after them.", "values": {"sites": {"Sr": {"Vzz_1e21_V_per_m2": 2.33, "asymmetry": 0.26, "isotope": "87Sr", "quadrupole_coupling_size_MHz": 17.2, "highest_NQR_line_MHz": 2.85}, "Pt1": {"Vzz_1e21_V_per_m2": 17.5, "asymmetry": 0.0}, "Pt2": {"Vzz_1e21_V_per_m2": 18.2, "asymmetry": 0.0}, "Pt3": {"Vzz_1e21_V_per_m2": -8.44, "asymmetry": 0.89}, "Au": {"Vzz_1e21_V_per_m2": 7.46, "asymmetry": 0.0, "Vzz_axis": "along c", "isotope": "197Au", "quadrupole_coupling_size_MHz": 98.7, "highest_NQR_line_MHz": 49.3}, "Si1": {"Vzz_1e21_V_per_m2": -2.54, "asymmetry": 0.0}, "Si2": {"Vzz_1e21_V_per_m2": -2.33, "asymmetry": 0.12}}}, "structure": {"cell": {"a": 4.391, "c": 9.948}, "sites": [["Sr", "2g", 0, 0.5, 0.2543], ["Pt", "1a", 0, 0, 0], ["Pt", "1b", 0.5, 0.5, 0], ["Pt", "2g", 0, 0.5, 0.6495], ["Au", "1c", 0.5, 0.5, 0.5], ["Si", "1d", 0, 0, 0.5], ["Si", "2g", 0, 0.5, 0.8845]], "relaxed_in": "r²SCAN", "starting_structure": "a calculated one from the Alexandria database"}, "ground_state": {"method": "r²SCAN", "program": "dft", "energy_above_hull_meV_per_atom": 94, "magnetic_order": "none"}, "notes_on_the_results": {"notes": ["By Löwdin's projections in the DFT code, Au's d orbitals hold 9.66 electrons, and dxy + dx²−y² − (dxz + dyz)/2 − dz² is −0.02, with z along the axis of Vzz. These counts move charge from anions to cations, so they compare only between sites with like neighbours, and to about 0.03 electron. A positive imbalance makes Vzz more positive, but uneven p orbitals, which aren't counted, often outweigh it.", "The gradient at Pt1, Pt2 and Pt3 is what is left of large parts that cancel.", "The gradient at Au is less sure than the known error says. Those of linear gold(I) were 11 to 38% too small, and those of square-planar gold(III) up to 1.9 mm/s off, most of all where the measured one is near zero.", "At Sr, Pt1, Pt2, Pt3, Si1 and Si2, a coarser mesh of k-points may change the gradient by up to a quarter, or by 0.04 × 10²¹ V/m² where it is small.", "We haven't compared a gradient at Pt1, Pt2 and Pt3 with measurement, so the known error doesn't cover it.", "Where the asymmetry is near 1, Vzz's sign and axis say little."]}, "run_times": {"this_property": ["r²SCAN single point with electric field gradients (10 atoms, 2,028 k-points): 3.7 min on 4 vCPUs (Intel Xeon).", "r²SCAN single point with electric field gradients on a coarser k-mesh as a check (10 atoms, 968 k-points): 96 s on 4 vCPUs (Intel Xeon).", "r²SCAN single point (10 atoms, 486 k-points): 74 s on 4 vCPUs (Intel Xeon).", "Together these used 26 vCPU-minutes."]}}